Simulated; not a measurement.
{"material": "VRh on N-terminated diamond(110)", "family": "contacts to diamond", "design": {"semiconductor": "diamond", "face": "(110)", "contact": "VRh", "termination": "N"}, "name": "VRh on N-terminated diamond(110)", "semiconductor": "diamond", "semiconductor_face": "(110)", "contact": "VRh", "contact_structure": "relaxed from COD 1523175", "contact_space_group": "P4/mmm", "spin": "none, so any magnetic order is left out", "terminating_element": "N", "segregated_element": null, "method": "Periodic cells of alternating semiconductor and contact, each with two interfaces and its own orientation of the contact, which takes the strain. The learned potential PET-MAD chose each cell's endings and arrangement. Our DFT code then relaxed all but the semiconductor's middle in r²SCAN (PAW, 480 eV). A barrier joins r²SCAN's Fermi level to the bulk's HSE06 band edges through the electrostatic potential in that middle, with spin–orbit coupling in the valence edge. It and the interface energy are means of the cell's two interfaces. The interface energy is against the bulk semiconductor and the strained contact, whose strain energy is the learned potential's, at the chemical potentials given, which are in the middle of any range that is left free, and against the pure element for any added atoms. That with no reservoir has each cell at the potentials that favour it least, of those that the two crystals allow. A relaxation has settled once its forces are under 0.12 eV/Å and the next step promises under 0.03 eV, or once they are under 0.35 eV/Å and two steps have gained under 0.03 eV.", "check_against_measurements": {"summary": "This method failed its comparison with measurements on such contacts. Against published hole barriers of 38 contacts on bare or terminated diamond, it was 0.62 eV off (root mean square), and 0.31 eV too high on average. The difference between two contacts or terminations was 0.66 eV off, which ties with the 0.67 eV of predicting none. Compounds and interface energies are unchecked. That comparison came before terminated faces were made to keep their order, and a rerun of most of those cases was no better. The calculated gap is 5.30 eV, against a measured 5.47 (as quoted by Baumann and Nemanich, Journal of Applied Physics 83, 2072, 1998). So these values are this method's, and aren't known to be a real contact's.", "properties": {}}, "notes": ["with one cell, the barrier is that of the arrangement found, and another search could give a different one", "every interface is clean and at 0 K; the search lets the outer 3 to 4 Å of each crystal mix, which for a reactive metal can take up most or all of the contact, as that may be only 11 Å thick", "the search is short and can miss the lowest arrangement, and the barriers have no image lowering or band bending", "the k-mesh is shifted to leave out the zone's centre, so states at a band's very edge aren't sampled; a negative barrier means that the Fermi level lies in the band, and its size is rough", "VASP supplied the band edges' small steps from the k-mesh to the true extrema, and the spin–orbit shift", "each face has one terminating atom for each of its outer atoms, and the search favoured arrangements that keep that layer on it under the contact"], "electron_barrier_eV": 2.62, "hole_barrier_eV": 2.67, "hse06_band_gap_eV": 5.3, "interface_energy_J_per_m2": 4.31, "interface_energy_with_no_reservoir_J_per_m2": 4.74, "values_are": "means over the cells", "cells_without_a_result": 0, "barrier_standard_error_eV": 0.17, "barrier_standard_error_is": "from the 0.17 eV by which such a contact's cells usually scatter", "chemical_potentials_against_the_elements_eV": {"C": 0.0, "V": -0.4, "Rh": -0.4}, "cells": [{"contact_face": "(001)", "contact_strains_percent": [3.6, -2.4], "area_angstrom2": 44.8, "formula": "C150N20Rh24V30", "electron_barrier_eV": 2.62, "hole_barrier_eV": 2.67, "interface_energy_J_per_m2": 4.31, "rough_electron_barriers_at_the_semiconductors_upper_and_lower_faces_from_the_field_in_its_middle_eV": [2.5, 2.75], "k_mesh": [4, 4, 1], "largest_force_eV_per_angstrom": 0.335, "relaxation_settled": true, "thickest_mixed_layer_angstrom": 0.0, "contact_atoms": 54, "contact_atoms_over_3.6_angstrom_from_the_semiconductors": 42, "structure_from_the_learned_potential": {"lattice_angstrom": [[-5.035, 3.561, 0.0], [-2.518, -7.121, 0.0], [0.763, -2.588, 37.416]], "species": ["Rh", "Rh", "Rh", "Rh", "Rh", "Rh", "V", "V", "V", "V", "V", "V", "N", "N", "N", "N", "N", "N", "N", "N", "N", "N", "C", "C", "C", "C", "C", "C", "C", "C", "C", "C", "C", "C", "C", "C", "C", "C", "C", "C", "C", "C", "C", "C", "C", "C", "C", "C", "C", "C", "C", "C", "C", "C", "C", "C", "C", "C", "C", "C", "C", "C", "C", "C", "C", "C", "C", "C", "C", "C", "C", "C", "C", "C", "C", "C", "C", "C", "C", "C", "C", "C", "C", "C", "C", "C", "C", "C", "C", "C", "C", "C", "C", "C", "C", "C", "C", "C", "C", "C", "C", "C", "C", "C", "C", "C", "C", "C", "C", "C", "C", "C", "C", "C", "C", "C", "C", "C", "C", "C", "C", "C", "C", "C", "C", "C", "C", "C", "C", "C", "C", "C", "C", "C", "C", "C", "C", "C", "C", "C", "C", "C", "C", "C", "C", "C", "C", "C", "C", "C", "C", "C", "C", "C", "C", "C", "C", "C", "C", "C", "C", "C", "C", "C", "C", "C", "C", "C", "C", "C", "C", "C", "N", "N", "N", "N", "N", "N", "N", "N", "N", "N", "V", "V", "V", "V", "V", "V", "Rh", "Rh", "Rh", "Rh", "Rh", "Rh", "V", "V", "V", "V", "V", "V", "Rh", "Rh", "Rh", "Rh", "Rh", "Rh", "V", "V", "V", "V", "V", "V", "Rh", "Rh", "Rh", "Rh", "Rh", "Rh", "V", "V", "V", "V", "V", "V"], "cartesian_positions_angstrom": [[-2.883, -2.955, -12.938], [-1.616, 0.597, -12.953], [-5.419, -4.138, -12.82], [-6.67, -1.752, -12.719], [-4.098, -0.589, -12.616], [-5.36, 1.799, -12.606], [-2.602, -6.933, -11.048], [-5.923, 0.097, -10.925], [-3.64, -4.479, -10.912], [-5.059, -2.391, -10.844], [-2.982, 0.872, -10.822], [-2.433, -1.816, -10.784], [-2.483, -3.618, -9.784], [-3.76, -6.027, -9.763], [-4.888, -3.81, -9.649], [-0.99, -1.912, -9.415], [-2.959, -0.588, -9.392], [-3.73, -1.678, -9.328], [-5.424, -0.86, -9.298], [-4.918, 2.541, -9.332], [-6.259, -1.904, -9.298], [-3.853, 1.626, -9.301], [-1.252, 0.761, -8.318], [-2.489, -3.409, -8.297], [-4.972, -3.498, -8.235], [-2.576, -0.006, -8.136], [-1.219, -2.614, -8.131], [-3.732, -2.567, -8.127], [-6.27, -2.707, -8.139], [-4.999, 3.483, -8.134], [-3.829, 0.877, -8.091], [-5.103, -0.037, -8.064], [-3.756, -5.361, -7.028], [-2.516, -4.453, -7.02], [-4.994, -4.476, -6.994], [-6.301, -1.794, -6.914], [-1.25, -1.751, -6.89], [-2.523, -0.883, -6.891], [-3.778, 1.784, -6.89], [-3.767, -1.761, -6.874], [-5.047, -0.91, -6.859], [-5.022, 2.673, -6.865], [-2.516, -3.554, -5.701], [-5.021, -3.563, -5.69], [-3.764, -6.228, -5.689], [-3.772, -2.667, -5.654], [-1.255, -2.664, -5.655], [-6.294, -2.669, -5.66], [-2.51, 0.012, -5.654], [-7.545, -3.549, -5.641], [-3.769, 0.899, -5.641], [-5.037, 0.004, -5.636], [-2.513, -4.449, -4.43], [-3.768, -5.33, -4.425], [-5.026, -4.45, -4.419], [-6.293, -1.784, -4.402], [-2.51, -0.889, -4.397], [-3.774, -1.777, -4.393], [-3.765, 1.784, -4.398], [-1.258, -1.779, -4.397], [-5.03, 2.669, -4.4], [-5.038, -0.891, -4.398], [-2.518, 0.0, -3.147], [-3.777, -2.67, -3.147], [-5.036, -3.561, -3.147], [-3.777, 0.89, -3.147], [0.0, 0.0, -3.147], [-1.259, -2.67, -3.147], [-2.518, -3.561, -3.147], [-1.259, 0.89, -3.147], [-5.036, 0.0, -3.147], [-6.294, -2.67, -3.147], [-3.777, -5.341, -1.888], [-2.518, -0.89, -1.888], [-3.777, -1.78, -1.888], [-5.036, -4.451, -1.888], [-6.294, -1.78, -1.888], [-5.036, 2.67, -1.888], [-1.259, -1.78, -1.888], [-2.518, -4.451, -1.888], [-3.777, 1.78, -1.888], [-5.036, -0.89, -1.888], [-2.518, -3.561, -0.629], [-1.259, 0.89, -0.629], [-2.518, 0.0, -0.629], [-3.777, -2.67, -0.629], [-5.036, 0.0, -0.629], [-6.294, -2.67, -0.629], [0.0, 0.0, -0.629], [-1.259, -2.67, -0.629], [-5.036, -3.561, -0.629], [-3.777, 0.89, -0.629], [-1.259, -1.78, 0.629], [-2.518, -4.451, 0.629], [-3.777, -5.341, 0.629], [-2.518, -0.89, 0.629], [-3.777, 1.78, 0.629], [-5.036, -0.89, 0.629], [-6.294, -1.78, 0.629], [-5.036, 2.67, 0.629], [-3.777, -1.78, 0.629], [-5.036, -4.451, 0.629], [0.0, 0.0, 1.888], [-1.259, -2.67, 1.888], [-2.518, -3.561, 1.888], [-1.259, 0.89, 1.888], [-5.036, -3.561, 1.888], [-3.777, 0.89, 1.888], [-5.036, 0.0, 1.888], [-6.294, -2.67, 1.888], [-2.518, 0.0, 1.888], [-3.777, -2.67, 1.888], [-6.294, -1.78, 3.147], [-5.036, 2.67, 3.147], [-1.259, -1.78, 3.147], [-2.518, -4.451, 3.147], [-3.777, -1.78, 3.147], [-5.036, -4.451, 3.147], [-3.777, 1.78, 3.147], [-5.036, -0.89, 3.147], [-3.777, -5.341, 3.147], [-2.518, -0.89, 3.147], [-2.524, -7.124, 4.398], [-6.302, -2.67, 4.403], [-3.776, 0.888, 4.405], [-5.042, -3.557, 4.405], [-2.522, -3.564, 4.403], [-1.262, 0.891, 4.407], [-2.518, 0.001, 4.411], [-1.261, -2.681, 4.402], [-5.033, -0.003, 4.412], [-3.779, -2.676, 4.406], [-5.042, 2.664, 5.642], [-6.308, -1.778, 5.658], [-3.791, -5.343, 5.662], [-3.777, 1.778, 5.654], [-2.534, -4.45, 5.657], [-5.038, -4.445, 5.658], [-1.262, -1.789, 5.66], [-5.043, -0.899, 5.665], [-2.52, -0.897, 5.679], [-3.782, -1.78, 5.669], [-0.014, -0.001, 6.878], [-6.297, -2.672, 6.898], [-3.789, -6.237, 6.914], [-2.52, -3.559, 6.908], [-3.777, 0.885, 6.913], [-1.273, -2.679, 6.919], [-5.029, -3.549, 6.921], [-5.037, -0.008, 6.922], [-3.768, -2.664, 6.932], [-2.527, -0.009, 6.954], [-5.068, 2.65, 8.108], [-3.786, 1.804, 8.13], [-2.524, -4.442, 8.15], [-3.775, -5.317, 8.156], [-6.311, -1.779, 8.151], [-5.049, -4.451, 8.165], [-1.278, -1.803, 8.187], [-5.014, -0.909, 8.204], [-3.775, -1.794, 8.241], [-2.521, -0.895, 8.277], [-0.065, -0.059, 9.306], [-6.36, -2.721, 9.345], [-3.761, 0.994, 9.372], [-3.723, -6.188, 9.398], [-5.108, -3.559, 9.415], [-4.952, 0.025, 9.429], [-2.499, -3.601, 9.436], [-1.232, -2.727, 9.448], [-3.839, -2.697, 9.523], [-2.488, 0.171, 9.572], [-5.151, 2.592, 10.554], [-3.874, 1.922, 10.591], [-2.376, -4.593, 10.593], [-6.418, -2.039, 10.587], [-3.47, -5.5, 10.66], [-1.152, -2.029, 10.703], [-5.384, -4.19, 10.727], [-4.702, -0.562, 10.773], [-4.008, -1.899, 10.791], [-2.405, -0.064, 11.045], [-0.74, 0.158, 12.144], [-5.401, -2.612, 12.124], [-2.596, -1.58, 12.147], [-6.218, -0.109, 12.165], [-3.729, 0.668, 12.234], [-4.16, -4.764, 12.27], [-5.98, -4.35, 13.888], [-2.128, -5.511, 13.87], [-0.857, -2.0, 14.05], [-3.388, -3.172, 13.96], [-4.633, -0.838, 14.002], [-2.137, 0.384, 14.268], [-5.31, -2.569, 15.766], [-3.96, -4.778, 15.762], [-0.101, -0.094, 15.739], [-4.112, 0.98, 15.746], [-2.834, -1.574, 15.802], [-1.534, -3.866, 15.765], [-4.645, -0.802, 17.605], [-3.396, -3.178, 17.738], [-2.13, -5.541, 17.641], [-5.911, -4.363, 17.524], [-2.127, 0.389, 17.336], [-0.867, -1.981, 17.447], [-5.369, -2.642, 19.346], [-4.107, -5.137, 19.329], [-0.308, -0.272, 19.331], [-3.987, 1.029, 19.32], [-2.633, -1.244, 19.311], [-1.424, -3.659, 19.335], [-4.631, -0.804, 21.02], [-3.396, -3.182, 20.934], [-2.129, -5.546, 21.08], [-5.914, -4.37, 21.17], [-2.115, 0.388, 21.245], [-0.87, -1.989, 21.213], [-5.163, -2.547, 22.895], [-4.032, -4.793, 22.921], [-0.221, -0.178, 22.901], [-3.986, 0.881, 22.911], [-2.913, -1.487, 22.901], [-1.484, -3.823, 22.859]]}, "structure_relaxed_in_r2scan": {"lattice_angstrom": [[-5.035, 3.561, 0.0], [-2.518, -7.121, 0.0], [0.817, -2.487, 37.556]], "species": ["Rh", "Rh", "Rh", "Rh", "Rh", "Rh", "V", "V", "V", "V", "V", "V", "N", "N", "N", "N", "N", "N", "N", "N", "N", "N", "C", "C", "C", "C", "C", "C", "C", "C", "C", "C", "C", "C", "C", "C", "C", "C", "C", "C", "C", "C", "C", "C", "C", "C", "C", "C", "C", "C", "C", "C", "C", "C", "C", "C", "C", "C", "C", "C", "C", "C", "C", "C", "C", "C", "C", "C", "C", "C", "C", "C", "C", "C", "C", "C", "C", "C", "C", "C", "C", "C", "C", "C", "C", "C", "C", "C", "C", "C", "C", "C", "C", "C", "C", "C", "C", "C", "C", "C", "C", "C", "C", "C", "C", "C", "C", "C", "C", "C", "C", "C", "C", "C", "C", "C", "C", "C", "C", "C", "C", "C", "C", "C", "C", "C", "C", "C", "C", "C", "C", "C", "C", "C", "C", "C", "C", "C", "C", "C", "C", "C", "C", "C", "C", "C", "C", "C", "C", "C", "C", "C", "C", "C", "C", "C", "C", "C", "C", "C", "C", "C", "C", "C", "C", "C", "C", "C", "C", "C", "C", "C", "N", "N", "N", "N", "N", "N", "N", "N", "N", "N", "V", "V", "V", "V", "V", "V", "Rh", "Rh", "Rh", "Rh", "Rh", "Rh", "V", "V", "V", "V", "V", "V", "Rh", "Rh", "Rh", "Rh", "Rh", "Rh", "V", "V", "V", "V", "V", "V", "Rh", "Rh", "Rh", "Rh", "Rh", "Rh", "V", "V", "V", "V", "V", "V"], "cartesian_positions_angstrom": [[-2.93, -3.068, -12.888], [-1.667, 0.525, -13.02], [-5.482, -4.258, -12.923], [-6.74, -1.874, -12.824], [-4.133, -0.703, -12.638], [-5.438, 1.648, -12.653], [-2.711, -7.088, -11.099], [-5.954, -0.038, -10.911], [-3.616, -4.55, -10.913], [-5.217, -2.62, -10.989], [-3.012, 0.855, -10.846], [-2.402, -1.808, -10.821], [-2.509, -3.585, -9.756], [-3.722, -6.078, -9.768], [-4.906, -3.894, -9.673], [-0.952, -1.97, -9.441], [-2.942, -0.649, -9.401], [-3.935, -1.594, -9.285], [-5.191, -0.904, -9.208], [-4.895, 2.495, -9.338], [-6.192, -1.889, -9.341], [-3.812, 1.617, -9.269], [-1.251, 0.73, -8.342], [-2.514, -3.371, -8.319], [-4.99, -3.519, -8.253], [-2.58, -0.032, -8.143], [-1.216, -2.619, -8.143], [-3.792, -2.559, -8.126], [-6.27, -2.706, -8.17], [-4.996, 3.467, -8.162], [-3.813, 0.866, -8.07], [-5.093, -0.023, -8.029], [-3.759, -5.36, -7.044], [-2.524, -4.451, -7.034], [-5.005, -4.478, -6.999], [-6.309, -1.794, -6.926], [-1.252, -1.759, -6.898], [-2.526, -0.896, -6.892], [-3.775, 1.778, -6.882], [-3.787, -1.765, -6.861], [-5.058, -0.903, -6.84], [-5.02, 2.665, -6.879], [-2.52, -3.564, -5.706], [-5.024, -3.569, -5.694], [-3.766, -6.231, -5.7], [-3.774, -2.68, -5.653], [-1.262, -2.67, -5.656], [-6.296, -2.673, -5.667], [-2.511, 0.008, -5.659], [-7.545, -3.554, -5.656], [-3.771, 0.892, -5.635], [-5.044, 0.001, -5.625], [-2.515, -4.45, -4.427], [-3.771, -5.334, -4.428], [-5.032, -4.451, -4.419], [-6.295, -1.784, -4.406], [-2.514, -0.887, -4.4], [-3.776, -1.782, -4.398], [-3.772, 1.783, -4.396], [-1.263, -1.78, -4.4], [-5.036, 2.672, -4.401], [-5.039, -0.89, -4.39], [-2.518, 0.0, -3.147], [-3.777, -2.67, -3.147], [-5.036, -3.561, -3.147], [-3.777, 0.89, -3.147], [0.0, 0.0, -3.147], [-1.259, -2.67, -3.147], [-2.518, -3.561, -3.147], [-1.259, 0.89, -3.147], [-5.036, 0.0, -3.147], [-6.294, -2.67, -3.147], [-3.777, -5.341, -1.888], [-2.518, -0.89, -1.888], [-3.777, -1.78, -1.888], [-5.036, -4.451, -1.888], [-6.294, -1.78, -1.888], [-5.036, 2.67, -1.888], [-1.259, -1.78, -1.888], [-2.518, -4.451, -1.888], [-3.777, 1.78, -1.888], [-5.036, -0.89, -1.888], [-2.518, -3.561, -0.629], [-1.259, 0.89, -0.629], [-2.518, 0.0, -0.629], [-3.777, -2.67, -0.629], [-5.036, 0.0, -0.629], [-6.294, -2.67, -0.629], [0.0, 0.0, -0.629], [-1.259, -2.67, -0.629], [-5.036, -3.561, -0.629], [-3.777, 0.89, -0.629], [-1.259, -1.78, 0.629], [-2.518, -4.451, 0.629], [-3.777, -5.341, 0.629], [-2.518, -0.89, 0.629], [-3.777, 1.78, 0.629], [-5.036, -0.89, 0.629], [-6.294, -1.78, 0.629], [-5.036, 2.67, 0.629], [-3.777, -1.78, 0.629], [-5.036, -4.451, 0.629], [0.0, 0.0, 1.888], [-1.259, -2.67, 1.888], [-2.518, -3.561, 1.888], [-1.259, 0.89, 1.888], [-5.036, -3.561, 1.888], [-3.777, 0.89, 1.888], [-5.036, 0.0, 1.888], [-6.294, -2.67, 1.888], [-2.518, 0.0, 1.888], [-3.777, -2.67, 1.888], [-6.294, -1.78, 3.147], [-5.036, 2.67, 3.147], [-1.259, -1.78, 3.147], [-2.518, -4.451, 3.147], [-3.777, -1.78, 3.147], [-5.036, -4.451, 3.147], [-3.777, 1.78, 3.147], [-5.036, -0.89, 3.147], [-3.777, -5.341, 3.147], [-2.518, -0.89, 3.147], [-2.521, -7.121, 4.4], [-6.296, -2.671, 4.401], [-3.775, 0.888, 4.403], [-5.036, -3.559, 4.406], [-2.519, -3.559, 4.403], [-1.263, 0.889, 4.404], [-2.519, -0.001, 4.413], [-1.261, -2.673, 4.407], [-5.034, 0.001, 4.41], [-3.777, -2.672, 4.406], [-5.037, 2.666, 5.649], [-6.299, -1.78, 5.655], [-3.782, -5.342, 5.658], [-3.774, 1.777, 5.654], [-2.523, -4.453, 5.654], [-5.035, -4.449, 5.661], [-1.259, -1.783, 5.666], [-5.038, -0.894, 5.67], [-2.517, -0.896, 5.682], [-3.776, -1.778, 5.673], [-0.01, 0.001, 6.886], [-6.296, -2.669, 6.899], [-3.781, -6.233, 6.914], [-2.521, -3.557, 6.908], [-3.774, 0.884, 6.912], [-1.268, -2.681, 6.922], [-5.029, -3.547, 6.916], [-5.031, -0.006, 6.935], [-3.77, -2.664, 6.937], [-2.52, -0.003, 6.96], [-5.063, 2.646, 8.108], [-3.776, 1.804, 8.124], [-2.518, -4.44, 8.15], [-3.768, -5.318, 8.155], [-6.304, -1.781, 8.152], [-5.037, -4.449, 8.159], [-1.273, -1.799, 8.184], [-5.009, -0.91, 8.209], [-3.769, -1.793, 8.238], [-2.518, -0.894, 8.28], [-0.071, -0.065, 9.312], [-6.354, -2.728, 9.345], [-3.762, 1.0, 9.378], [-3.725, -6.181, 9.403], [-5.101, -3.575, 9.418], [-4.954, 0.027, 9.435], [-2.49, -3.6, 9.438], [-1.227, -2.724, 9.442], [-3.838, -2.69, 9.522], [-2.49, 0.182, 9.588], [-5.177, 2.594, 10.548], [-3.883, 1.935, 10.586], [-2.348, -4.595, 10.569], [-6.386, -2.034, 10.562], [-3.44, -5.494, 10.658], [-1.165, -2.02, 10.687], [-5.391, -4.21, 10.724], [-4.721, -0.561, 10.769], [-4.005, -1.888, 10.764], [-2.415, -0.044, 11.038], [-0.762, 0.177, 12.178], [-5.387, -2.582, 12.118], [-2.622, -1.574, 12.16], [-6.218, -0.13, 12.195], [-3.708, 0.708, 12.258], [-4.138, -4.752, 12.276], [-5.963, -4.33, 13.887], [-2.116, -5.508, 13.922], [-0.829, -1.982, 13.975], [-3.352, -3.163, 13.977], [-4.614, -0.847, 13.993], [-2.127, 0.365, 14.312], [-5.259, -2.532, 15.856], [-3.983, -4.739, 15.82], [-0.059, -0.036, 15.812], [-4.154, 0.89, 15.784], [-2.837, -1.633, 15.888], [-1.529, -3.891, 15.839], [-4.642, -0.817, 17.714], [-3.389, -3.19, 17.884], [-2.142, -5.545, 17.766], [-5.911, -4.384, 17.548], [-2.131, 0.377, 17.363], [-0.864, -1.984, 17.501], [-5.372, -2.75, 19.39], [-4.175, -5.248, 19.402], [-0.297, -0.356, 19.407], [-3.988, 1.062, 19.406], [-2.652, -1.125, 19.407], [-1.362, -3.557, 19.4], [-4.638, -0.814, 21.091], [-3.387, -3.181, 20.929], [-2.131, -5.531, 21.007], [-5.916, -4.374, 21.288], [-2.117, 0.381, 21.418], [-0.866, -1.989, 21.342], [-5.231, -2.504, 22.941], [-3.957, -4.727, 22.964], [-0.177, -0.069, 22.955], [-4.037, 0.812, 22.999], [-2.919, -1.632, 22.973], [-1.538, -3.899, 22.937]]}}], "notes_on_the_results": {"notes": ["the search could add or remove atoms at the chemical potentials given, as if from a reservoir, and the interface energy includes what that gained; had the two crystals been their only source, with pure elements left over, the same cells would give 4.74 J/m², or less if those elements reacted in turn"]}, "run_times": ["structure search with the learned potential PET-MAD, 2 runs (223 to 224 atoms): 1,895 to 1,923 s each on 16 vCPUs (AMD EPYC).", "r²SCAN relaxation in our DFT code (224 atoms): 372 s on 16 vCPUs (AMD EPYC).", "r²SCAN single point in our DFT code (224 atoms): 752 s on 16 vCPUs (AMD EPYC)."]}